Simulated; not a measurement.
{"formula": "C26H32B2N2P2", "space_group": "P-1", "property": "Bader charges", "method": {"name": "r²SCAN+rVV10, with Bader's analysis of the density", "program": "our DFT code", "known_error": "In our tests on over 100 crystals, our DFT code's and VASP's mean charges of an element differed by 0.01 e in the median, and by about 0.3 e at most, in perchlorates, where our DFT code's match a calculation with all the electrons."}, "notes": ["Sites are numbered by element in the order of the structure's list, and are given only where an element's atoms differ by 0.05 e or more.", "A Bader charge is not an oxidation state: in a salt it's usually smaller, and in an alloy it also counts how the atoms share the space.", "Our own script averages the atoms' charges, and gives any maximum of the density on a bond between two like atoms of a non-metal or metalloid to those atoms.", "The remaining notes are on the crystal's structure and ground state.", "In a crystal of molecules, the gap in r²SCAN+rVV10 was typically 35 to 45% narrower than by G₀W₀ in our tests."], "values": {"mean_charges_e": {"C": -0.09, "H": -0.06, "B": 1.72, "P": 1.64, "N": -1.31}, "charges_of_unlike_sites_e": {"C1": -0.63, "C2": 0.55, "C3": 0.56, "C4": -0.02, "C5": -0.04, "C6": -0.03, "C7": -0.03, "C8": -0.03, "C9": -0.68, "C10": -0.04, "C11": -0.04, "C12": -0.04, "C13": -0.63, "H1": 0.13, "H2": 0.06, "H3": 0.05, "H4": 0.07, "H5": 0.05, "H6": -0.61, "H7": 0.05, "H8": 0.07, "H9": 0.06, "H10": 0.07, "H11": 0.06, "H12": -0.6, "H13": 0.07, "H14": 0.06, "H15": 0.08, "H16": -0.61}, "mean_basin_volumes_Å3": {"C": 11.3, "H": 7.6, "B": 4.0, "P": 10.5, "N": 15.5}}, "structure": {"cell": {"a": 7.459, "b": 9.266, "c": 9.891, "alpha": 85.2, "beta": 68.99, "gamma": 74.14}, "sites": [["C", "2i", 0.0147, 0.4677, 0.2891], ["C", "2i", 0.1059, 0.3126, 0.3277], ["C", "2i", 0.1237, 0.1409, 0.5071], ["C", "2i", 0.2092, 0.9033, 0.8479], ["C", "2i", 0.2146, 0.7915, 0.7606], ["C", "2i", 0.2463, 0.2095, 0.2216], ["C", "2i", 0.2429, 0.8667, 0.9777], ["C", "2i", 0.266, 0.0319, 0.4091], ["C", "2i", 0.2554, 0.6413, 0.8021], ["C", "2i", 0.2868, 0.7178, 0.0186], ["C", "2i", 0.2946, 0.6053, 0.9304], ["C", "2i", 0.3281, 0.0675, 0.2634], ["C", "2i", 0.3896, 0.5144, 0.5116], ["H", "2i", 0.0148, 0.5512, 0.3618], ["H", "2i", 0.096, 0.4934, 0.178], ["H", "2i", 0.0698, 0.118, 0.6222], ["H", "2i", 0.1797, 1.0197, 0.8157], ["H", "2i", 0.1853, 0.8211, 0.6607], ["H", "2i", 0.211, 0.2883, 0.8907], ["H", "2i", 0.2354, 0.9551, 0.0463], ["H", "2i", 0.2905, 0.2408, 0.1086], ["H", "2i", 0.3158, 0.6894, 0.1188], ["H", "2i", 0.329, 0.9223, 0.4445], ["H", "2i", 0.3302, 0.4885, 0.9606], ["H", "2i", 0.3206, 0.2145, 0.6832], ["H", "2i", 0.3294, 0.6255, 0.4751], ["H", "2i", 0.365, 0.4328, 0.4506], ["H", "2i", 0.44, 0.9849, 0.1847], ["H", "2i", 0.4965, 0.2799, 0.7656], ["B", "2i", 0.3278, 0.2965, 0.7694], ["P", "2i", 0.2443, 0.4925, 0.7008], ["N", "2i", 0.0452, 0.2783, 0.4687]], "relaxed_in": "r²SCAN+rVV10", "starting_structure": "a measured one from the Crystallography Open Database"}, "ground_state": {"method": "r²SCAN+rVV10", "program": "our DFT code", "energy_above_hull_meV_per_atom": 213, "magnetic_order": "none"}, "notes_on_the_results": {"notes": ["The basins leave out 3% of the cell, where the density is under 0.001 electrons per bohr³."]}, "run_times": {"this_property": ["Our DFT code, r²SCAN+rVV10 single point with Bader charges (64 atoms, 75 k-points): 31 s on 16 vCPUs (AMD EPYC)."]}}